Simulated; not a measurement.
{"formula": "La3BO3N2", "space_group": "Pnma", "property": "Seebeck coefficient against doping and temperature", "of": {"carriers": "holes"}, "method": {"name": "Boltzmann equation at a constant relaxation time, on r²SCAN's bands with spin–orbit coupling", "program": "The DFT code and BoltzTraP2 26.3.1", "known_error": "In our only tests with gaps over 1 eV in r²SCAN, on three oxides and TiCoSb, whose gaps reach 2.2 eV, it fell short of all 14 measured coefficients, typically by a third. Our checks add no k-points between the lines that a note describes, so a value can occasionally be off by several times what they show, above all where many bands cross near an edge, as in a supercell."}, "notes": ["Each mass is that of one parabolic band with as many holes and the same conductivity or Seebeck coefficient.", "The values without an axis are for grains of all orientations side by side.", "While one sign of carrier conducts, the coefficient depends on how the relaxation time changes with energy, and not on its length. The second set of values has scattering in proportion to the density of states, which in doped crystals missed measurements by more, nearly always falling short, and sometimes had the wrong sign.", "The highest power factor is sought among the dopings of 10¹⁷ to 10²¹ per cm³ that give the coefficient the carriers' own sign, and leave the Fermi level within 0.5 eV of the gap.", "Doping only moves the Fermi level in the static crystal's bands, which is crude at 10²¹ per cm³. Phonon drag and polarons are left out, and whether the crystal can be so doped or so heated isn't calculated.", "The remaining notes are on the crystal's structure and ground state.", "The gap in r²SCAN is typically 20 to 30% too narrow, by our tests."], "structure": {"cell": {"a": 12.721, "b": 3.706, "c": 11.029}, "sites": [["La", "4c", 0.1146, 0.25, 0.1101], ["La", "4c", 0.1275, 0.25, 0.7253], ["La", "4c", 0.3844, 0.25, 0.9172], ["B", "4c", 0.2902, 0.25, 0.4181], ["O", "4c", 0.4032, 0.25, 0.4211], ["O", "4c", 0.4464, 0.25, 0.7102], ["O", "4c", 0.4668, 0.25, 0.1102], ["N", "4c", 0.2329, 0.25, 0.5319], ["N", "4c", 0.2384, 0.25, 0.3002]], "relaxed_in": "r²SCAN", "starting_structure": "a calculated one from the Materials Project"}, "values": {"net_doping_per_cm3": [1e+18, 1e+19, 1e+20, 1e+21], "seebeck_coefficient_microvolt_per_K": {"300 K": [564, 367, 182, 58], "600 K": [664, 466, 272, 105], "900 K": [718, 521, 325, 142]}, "seebeck_coefficient_with_scattering_by_density_of_states_microvolt_per_K": {"300 K": [501, 304, 121, 6], "600 K": [593, 395, 202, 42], "900 K": [643, 453, 257, 78]}, "seebeck_coefficient_by_axis_microvolt_per_K": {"a": {"300 K": [547, 350, 162, 7], "600 K": [624, 426, 230, 51], "900 K": [672, 478, 281, 99]}, "b": {"300 K": [566, 369, 184, 67], "600 K": [672, 474, 281, 118], "900 K": [726, 530, 333, 150]}, "c": {"300 K": [569, 373, 190, 63], "600 K": [672, 474, 280, 107], "900 K": [724, 527, 330, 145]}}, "conductivity_over_relaxation_time_1e18_per_ohm_m_s": {"300 K": [0.015, 0.15, 1.4, 9.0], "600 K": [0.011, 0.11, 1.0, 7.4], "900 K": [0.0079, 0.078, 0.76, 6.0]}, "conductivity_over_relaxation_time_by_axis_1e18_per_ohm_m_s": {"a": {"300 K": [0.0091, 0.09, 0.81, 3.1], "600 K": [0.0053, 0.052, 0.48, 2.4], "900 K": [0.0032, 0.031, 0.3, 1.9]}, "b": {"300 K": [0.014, 0.14, 1.3, 8.8], "600 K": [0.011, 0.11, 1.0, 7.9], "900 K": [0.0081, 0.081, 0.79, 6.6]}, "c": {"300 K": [0.021, 0.21, 2.0, 15], "600 K": [0.016, 0.16, 1.6, 12], "900 K": [0.012, 0.12, 1.2, 9.7]}}, "undoped_seebeck_coefficient_microvolt_per_K": {"900 K": -631}, "undoped_seebeck_coefficient_with_scattering_by_density_of_states_microvolt_per_K": {"900 K": -853}, "undoped_seebeck_coefficient_by_axis_microvolt_per_K": {"a": {"900 K": -810}, "b": {"900 K": -700}, "c": {"900 K": -344}}, "undoped_conductivity_over_relaxation_time_1e18_per_ohm_m_s": {"900 K": 0.00059}, "undoped_conductivity_over_relaxation_time_by_axis_1e18_per_ohm_m_s": {"a": {"900 K": 0.00051}, "b": {"900 K": 0.00077}, "c": {"900 K": 0.0005}}, "undoped_carriers_of_each_sign_per_cm3": {"900 K": 1.2e+16}, "fermi_level_below_the_valence_band_top_eV": {"300 K": [-0.11, -0.04, 0.03, 0.15], "600 K": [-0.28, -0.16, -0.03, 0.13], "900 K": [-0.48, -0.3, -0.12, 0.09]}, "conductivity_mass_in_electron_masses": {"300 K": [1.9, 1.9, 2.0, 3.1], "600 K": [2.6, 2.7, 2.8, 3.8], "900 K": [3.6, 3.6, 3.7, 4.7]}, "seebeck_mass_in_electron_masses": {"300 K": [1.7, 1.7, 1.8, 2.0], "600 K": [1.9, 1.9, 1.9, 1.9], "900 K": [1.9, 1.9, 1.9, 1.9]}, "highest_power_factor_over_relaxation_time_1e10_W_per_m_K2_s": {"300 K": 4.8, "600 K": 9.9, "900 K": 13}, "doping_at_that_power_factor_per_cm3": {"300 K": 2e+20, "600 K": 4e+20, "900 K": 6e+20}, "seebeck_coefficient_at_that_power_factor_microvolt_per_K": {"300 K": 139, "600 K": 166, "900 K": 179}, "gap_of_these_bands_eV": 1.5}, "ground_state": {"method": "r²SCAN", "program": "dft", "energy_above_hull_meV_per_atom": 7, "magnetic_order": "none"}, "notes_on_the_results": {"notes": ["The bands have a gap of 1.50 eV, against a gap of 1.50 eV without spin–orbit coupling. r²SCAN puts empty f bands too low and filled ones too high, so these results would be unreliable if the narrow f bands of La lay near a band edge, which this calculation doesn't tell.", "The sums count the calculated bands' states within 1.2 eV of the band edges, with BoltzTraP2's limit on the Fermi function's argument (fd._FD_XMAX) set to 60. For the second set, our script finds the mean squared velocity at each energy in bins of 0.005 meV, on up to eight randomly shifted k-meshes.", "BoltzTraP2 interpolated the bands from 369 k-points that symmetry leaves distinct, and misses further points near the edges by about 2 meV. The crystal's lattice planes lie up to 12.7 Å apart, so each k-point near a band edge was put on a line of 16 across the zone, at right angles to those planes. As a check, the sums were repeated with lines of half as many, and with a Fourier series that is smoother from one line to the next, each time with other random shifts. That changes the given tables of Seebeck coefficients and conductivities by 3% or less, with a coefficient's size taken as at least 86 μV/K and at most 500.", "The undoped values hang on the gap, and the coefficient above all on the assumption that electrons and holes have the same relaxation time. At 900 K they hold only for a perfect crystal, since a real one's defects can outnumber so few carriers. At 300 and 600 K so few carriers cross the gap that they aren't given."]}, "run_times": {"this_property": ["r²SCAN+SOC single point with band energies, 3 runs (36 atoms, 20 k-points): from 80 s (bands at 37 k-points) to 3.6 min (bands at 50 k-points) on 16 vCPUs (Intel Xeon), summing to 7.0 min.", "r²SCAN+SOC single point with band energies, 2 runs (36 atoms, 20 k-points, bands at 142 k-points): 4.0 to 9.5 min each on 16 vCPUs (Intel Xeon).", "BoltzTraP2, band interpolation and Boltzmann transport, 3 runs (36 atoms, 17 bands): from 11 s (199 irreducible k-points) to 19 s (369 irreducible k-points) on 4 vCPUs (AMD EPYC), summing to 44 s.", "Together these used 5.5 vCPU-hours."]}}